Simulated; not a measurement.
{"formula": "Ta2CoAs", "space_group": "P2_1/m", "property": "relaxed structure and formation energy", "method": {"name": "r²SCAN", "program": "dft", "known_error": "On magnetic metals in our tests, it missed measured formation enthalpies by 0.08 eV per atom and volumes by 2% on average. Its competing phases and elements may have used any of our builds. Put on one zero, their energies agreed within 0.13 meV per atom in nine of ten, but about one magnetic run in fifty ended in another state."}, "notes": ["A learned potential took the relaxation's first steps, and DFT finished it. No distortion of lower symmetry was looked for, except any that an order of spins or orbitals brings, so the crystal may be unstable against one.", "The values with spin–orbit coupling rest on a further run, with no atom moved and the spins started along c. All the others leave it out.", "The hull is built from a list of measured and predicted phases of these elements, in the same method. Most of those were relaxed by a learned potential and then loosely by DFT, which in a few left the potential's cell as it was.", "In our tests the cohesive energies of 22 transition metals missed by 0.4 eV per atom on average, and a compound carries its elements' errors in proportion.", "The states at the Fermi level are averaged over about 0.1 eV.", "A label such as Ta1 counts that element's sites, in the structure's order.", "The formation energy is relative to bcc Ta, ferromagnetic fcc Co (lower in r²SCAN than its usual form) and black As (not its usual form).", "Our list of phases has no other structure of this formula, so none was compared.", "r²SCAN puts the magnetic metals Cr, Fe and Co too low in energy beside many of their compounds, so one that has been made can seem unstable, most of all where that element is among its competing phases. In our tests, the formation energies of CoSb, Co₂P, Zr₂Co, HfCo₂, FeGe, FeSi and Cr₃Si lay about 0.1 to 0.2 eV per atom above measured ones, but those of Pt's alloys with Cr or Fe (CrPt₃, FePt, FePt₃ and Fe₃Pt) lay about as far below.", "r²SCAN can give a metal moments that are too large, or that the real one lacks, and can choose the wrong order."], "values": {"formation_energy_eV_per_atom": -0.375, "energy_above_hull_meV_per_atom": 47, "cohesive_energy_eV_per_atom": 6.25, "band_gap_eV": 0.0, "states_at_fermi_level_per_eV_per_atom": 0.45, "unenhanced_sommerfeld_coefficient_mJ_per_K2_per_mol_of_atoms": 1.06, "density_g_per_cm3": 13.53, "volume_Å3_per_atom": 15.21, "magnetic_order": "ferromagnetic", "kind_of_order_is_decided_in_this_method": true, "net_moment_μB_per_formula_unit": 0.71, "formation_energy_with_spin_orbit_eV_per_atom": -0.376, "band_gap_with_spin_orbit_eV": 0.0, "states_at_fermi_level_with_spin_orbit_per_eV_per_atom": 0.46, "dimensions_of_bonding": 3, "is_polar": false, "nearest_neighbours_Å": {"Co–As": 2.34, "Ta–Co": 2.51}, "neighbours": {"Ta1": "3 Co (2 at 2.59 and 1 at 2.84 Å), 4 As (1 at 2.60, 2 at 2.67 and 1 at 2.74 Å) and 7 Ta at 3.18 to 3.45 Å", "Ta2": "4 Co (1 at 2.51, 2 at 2.55 and 1 at 2.87 Å), 3 As (2 at 2.69 and 1 at 2.77 Å) and 7 Ta at 3.04 to 3.45 Å", "Co": "2 As at 2.34 Å and 7 Ta at 2.51 to 2.87 Å", "As": "2 Co at 2.34 Å (100° apart) and 7 Ta at 2.60 to 2.77 Å"}, "shortest_distances_of_other_pairs_Å": {"Co–Co": 3.59}, "lowest_mixture_of_other_formulas": [{"formula": "TaAs", "space_group": "I4_1md", "share_of_atoms": 0.5, "formation_energy_eV_per_atom": -0.636, "structure_is_from": "the Materials Project"}, {"formula": "TaCo", "space_group": "Pm-3m", "share_of_atoms": 0.5, "formation_energy_eV_per_atom": -0.207, "structure_is_from": "the Materials Project"}], "energy_above_that_mixture_meV_per_atom": 47}, "structure": {"cell": {"a": 5.042, "b": 3.587, "c": 7.155, "beta": 109.93}, "sites": [["Ta", "2e", 0.2062, 0.25, 0.418], ["Ta", "2e", 0.7415, 0.25, 0.9352], ["Co", "2e", 0.1357, 0.25, 0.795], ["As", "2e", 0.6293, 0.25, 0.2882]], "relaxed_in": "r²SCAN", "before_relaxation": {"source": "a calculated one from the Alexandria database", "space_group": "P2_1/m", "cell": {"a": 5.073, "b": 3.613, "c": 7.198, "beta": 110.16}, "sites": [["Ta", "2e", 0.2104, 0.25, 0.4197], ["Ta", "2e", 0.7395, 0.25, 0.931], ["Co", "2e", 0.1382, 0.25, 0.7992], ["As", "2e", 0.6335, 0.25, 0.2886]]}}, "notes_on_the_results": {"notes": ["Through its 4 As, Ta1 shares edges with 5 Ta, and corners with 14 Ta (Ta–As–Ta 74 to 152°). Through its 3 As, Ta2 shares edges with 3 Ta, and corners with 12 Ta (Ta–As–Ta 74 to 152°). That count leaves out Co."]}, "run_times": {"relaxation_and_ground_state": ["The learned potential PET-OMat, first guess at the structure, which DFT may not use (8 atoms): 15 s on 4 vCPUs (AMD EPYC).", "r²SCAN single point, 2 runs (8 atoms): 14 s (378 k-points, light settings) and 18 s (80 k-points, spin-polarised) on 4 vCPUs (AMD EPYC).", "r²SCAN single point, 21 runs (spin-polarised): from 9 s (8 atoms, 384 k-points, light settings) to 1.8 min (32 atoms, 112 k-points, light settings) on 16 vCPUs (AMD EPYC), summing to 8.6 min.", "r²SCAN relaxation, 2 runs (spin-polarised): 19 s (16 atoms, 168 k-points, 4 steps) and 26 s (8 atoms, 324 k-points, 7 steps) on 16 vCPUs (AMD EPYC).", "r²SCAN single point with band energies (8 atoms, 756 k-points, bands at 481 k-points, spin-polarised): 28 s on 16 vCPUs (AMD EPYC).", "r²SCAN single point with density of states (8 atoms, 144 k-points, 1,152-point k-mesh for the density of states, spin-polarised): 16 s on 16 vCPUs (AMD EPYC).", "r²SCAN+SOC single point with density of states (8 atoms, 144 k-points, 1,152-point k-mesh for the density of states): 51 s on 16 vCPUs (AMD EPYC).", "Together these used 3.0 vCPU-hours."]}}